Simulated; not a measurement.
{"material": "amorphous Zr₀.₆Hf₀.₄O₂ on GaP", "family": "amorphous insulators on silicon, germanium and other cubic channels", "design": {"channel": "GaP", "host": "Zr", "guest": "Hf", "share": 0.4, "nitrogen": 0}, "what": "one cell of amorphous Zr₀.₆Hf₀.₄O₂", "formula": "Hf13Zr20O66", "method": "Quenched from the melt with the learned potential PET-MAD, which also gave the vibrations, and relaxed with its cell in r²SCAN (our DFT code). The gap with vibrations is from one snapshot, so its difference from the gap at rest is noisy. A gap is at Γ. It passes over one filled level for every 20 anions, and up to as many empty ones that are spread over fewer than ten atoms. The optical permittivity is from r²SCAN in VASP.", "check_against_measurements": {"summary": "This method failed its check, against internal photoemission from one group on 12 channels and photoemission from seven groups on silicon. Between channels, a change in the insulator's conduction edge over the channel's valence edge was 0.68 eV off (root mean square), where 0.5 was allowed and predicting no change gives 0.70. A change of insulator was 0.69 eV off for electrons, against 0.64, and 0.87 for holes, against 0.92. Without silica, both were about twice as far off as predicting no change. Against internal photoemission, the conduction edges of insulators other than silica lay 0.5 eV too low on silicon, on average, and 0.5 eV too high on germanium. Barriers for holes were 0.7 eV too high on average, and Al₂O₃'s and HfO₂'s on silicon 0.9 to 2.3 eV too high. Nine of the alloy channels weren't compared, SiGe among them. The channel's gap, which the barrier for electrons subtracts, is unchecked, as are the density, the permittivity and the bonds.", "properties": {}}, "caveats": ["By our own rule, a cell is partly crystallised if its cations' strongest Bragg peak is over half a perfect crystal's. Glassy ones have 0.15 to 0.4 of it, and some lie between.", "The hybrid's gaps of these glasses can miss those of real films by about 2 eV either way. Silica's is 9.9 eV against a measured 8.9 (Afanas'ev and Stesmans, 2000)."], "quench_ps": 14.1, "partly_crystallised": false, "density_g_cm3": 6.916, "optical_permittivity_zz": 4.466, "gap_ev": {"r2scan": 4.191, "hse06": 5.279, "dielectric_dependent_pbe0": 5.797, "dielectric_dependent_pbe0_with_vibrations": 5.597}, "cations": {"Hf": {"anions_around": 6.462, "median_bond_angstrom": 2.12}, "Zr": {"anions_around": 6.45, "median_bond_angstrom": 2.124}}, "largest_force_left_ev_angstrom": 0.02, "structure_from_learned_potential": {"lattice_angstrom": [[10.77, 0.0, 0.0], [0.0, 10.77, 0.0], [0.0, 0.0, 10.77]], "sites_fractional": [["O", 0.2496, 0.3451, 0.4935], ["Zr", 0.8268, 0.5769, 0.7487], ["O", 0.866, 0.3544, 0.0983], ["O", 0.1378, 0.2908, 0.1671], ["Zr", 0.5187, 0.2356, 0.2744], ["Zr", 0.0373, 0.7822, 0.8169], ["O", 0.0426, 0.31, 0.3955], ["Zr", 0.0508, 0.8912, 0.1127], ["O", 0.4634, 0.2016, 0.9464], ["O", 0.5984, 0.6797, 0.3457], ["Hf", 0.2284, 0.2569, 0.3307], ["O", 0.1208, 0.0662, 0.0779], ["O", 0.8735, 0.1185, 0.0338], ["O", 0.4731, 0.6875, 0.1184], ["O", 0.1483, 0.8399, 0.266], ["Hf", 0.897, 0.8082, 0.5408], ["Hf", 0.5778, 0.0938, 0.8415], ["Zr", 0.024, 0.237, 0.0168], ["O", 0.5887, 0.9429, 0.5668], ["Zr", 0.5743, 0.5915, 0.966], ["O", 0.6217, 0.4257, 0.5948], ["O", 0.6143, 0.0782, 0.3254], ["O", 0.4926, 0.7673, 0.8902], ["Hf", 0.4357, 0.0689, 0.5843], ["O", 0.9432, 0.8936, 0.9472], ["O", 0.4571, 0.9674, 0.7625], ["O", 0.0101, 0.1604, 0.8406], ["O", 0.3991, 0.5534, 0.45], ["O", 0.9414, 0.7072, 0.3896], ["O", 0.1648, 0.3612, 0.7351], ["O", 0.7652, 0.4936, 0.9368], ["O", 0.9588, 0.7109, 0.1406], ["Hf", 0.1788, 0.1622, 0.7357], ["O", 0.0593, 0.4434, 0.9923], ["O", 0.1633, 0.8023, 0.974], ["O", 0.3329, 0.4985, 0.973], ["O", 0.6534, 0.2274, 0.1447], ["O", 0.2499, 0.0283, 0.5983], ["O", 0.6533, 0.8849, 0.2145], ["Zr", 0.2111, 0.4617, 0.1107], ["Zr", 0.3633, 0.3667, 0.8431], ["Hf", 0.1155, 0.6563, 0.3373], ["Hf", 0.9015, 0.3762, 0.2897], ["O", 0.8203, 0.1417, 0.5644], ["O", 0.7051, 0.7118, 0.0591], ["O", 0.562, 0.4098, 0.36], ["Zr", 0.0728, 0.3903, 0.582], ["O", 0.3568, 0.3828, 0.2345], ["Zr", 0.5765, 0.8899, 0.3925], ["Zr", 0.5882, 0.8108, 0.715], ["O", 0.9448, 0.9116, 0.7122], ["O", 0.128, 0.5514, 0.5022], ["O", 0.8857, 0.4075, 0.693], ["O", 0.3979, 0.9546, 0.4187], ["O", 0.4335, 0.2097, 0.448], ["O", 0.146, 0.0951, 0.3525], ["O", 0.5826, 0.1736, 0.6674], ["Zr", 0.2975, 0.6425, 0.5974], ["Hf", 0.5602, 0.8487, 0.0592], ["O", 0.3601, 0.2219, 0.7002], ["O", 0.0403, 0.5044, 0.2313], ["O", 0.6471, 0.0136, 0.0122], ["Hf", 0.4581, 0.5556, 0.2559], ["O", 0.4498, 0.7411, 0.62], ["O", 0.2194, 0.7566, 0.4704], ["O", 0.8185, 0.3923, 0.4574], ["O", 0.94, 0.6413, 0.8898], ["Hf", 0.2086, 0.937, 0.4296], ["Zr", 0.7416, 0.2818, 0.6437], ["O", 0.2173, 0.7495, 0.7432], ["O", 0.7967, 0.5458, 0.2656], ["O", 0.0154, 0.9421, 0.4781], ["O", 0.2251, 0.254, 0.9362], ["O", 0.3614, 0.1495, 0.2111], ["Zr", 0.6933, 0.5344, 0.4463], ["O", 0.8862, 0.9258, 0.2062], ["Zr", 0.868, 0.0313, 0.8535], ["O", 0.7644, 0.8573, 0.4179], ["Zr", 0.3155, 0.8558, 0.8719], ["O", 0.7479, 0.6669, 0.5799], ["O", 0.55, 0.4175, 0.8727], ["O", 0.5767, 0.4653, 0.1105], ["O", 0.2369, 0.0216, 0.8571], ["O", 0.3926, 0.9399, 0.0351], ["Zr", 0.3032, 0.1098, 0.0361], ["Hf", 0.8002, 0.7505, 0.2461], ["Zr", 0.4329, 0.3875, 0.5346], ["Hf", 0.6778, 0.3369, 0.9966], ["O", 0.9685, 0.6776, 0.6645], ["Hf", 0.7538, 0.0624, 0.1794], ["O", 0.7046, 0.953, 0.7889], ["O", 0.3715, 0.4856, 0.6881], ["O", 0.6658, 0.6579, 0.7995], ["O", 0.8647, 0.1808, 0.2916], ["O", 0.2662, 0.6006, 0.2288], ["Zr", 0.9651, 0.1228, 0.4472], ["O", 0.059, 0.1941, 0.5957], ["Zr", 0.9141, 0.5466, 0.0544], ["O", 0.7336, 0.217, 0.846]]}, "structure_after_r2scan": {"lattice_angstrom": [[10.567, 0.182, 0.03], [0.182, 10.656, -0.17], [0.03, -0.17, 11.096]], "sites_fractional": [["O", 0.2405, 0.3185, 0.4965], ["Zr", 0.8321, 0.578, 0.7432], ["O", 0.8554, 0.3763, 0.1066], ["O", 0.1098, 0.3009, 0.1814], ["Zr", 0.5153, 0.2421, 0.2845], ["Zr", 0.0455, 0.7825, 0.8215], ["O", 0.0153, 0.3241, 0.4098], ["Zr", 0.0707, 0.891, 0.116], ["O", 0.4507, 0.189, 0.9393], ["O", 0.5545, 0.6822, 0.3474], ["Hf", 0.2134, 0.2615, 0.3248], ["O", 0.1226, 0.0717, 0.0799], ["O", 0.8601, 0.1492, 0.037], ["O", 0.4881, 0.6885, 0.0998], ["O", 0.156, 0.8362, 0.2741], ["Hf", 0.902, 0.8161, 0.5539], ["Hf", 0.5713, 0.0758, 0.8422], ["Zr", 0.0206, 0.2531, 0.0228], ["O", 0.5818, 0.9253, 0.5557], ["Zr", 0.5602, 0.5726, 0.9352], ["O", 0.6055, 0.4011, 0.5927], ["O", 0.6139, 0.0656, 0.3074], ["O", 0.4991, 0.76, 0.8752], ["Hf", 0.4354, 0.0546, 0.5827], ["O", 0.9522, 0.8992, 0.9578], ["O", 0.4558, 0.9541, 0.7505], ["O", 0.0077, 0.1597, 0.8519], ["O", 0.4093, 0.5112, 0.4798], ["O", 0.9661, 0.717, 0.4032], ["O", 0.15, 0.3456, 0.7447], ["O", 0.7791, 0.4659, 0.906], ["O", 0.9727, 0.7239, 0.1268], ["Hf", 0.1615, 0.1506, 0.7295], ["O", 0.0502, 0.4571, 0.0071], ["O", 0.1773, 0.8053, 0.9739], ["O", 0.3443, 0.5015, 0.9851], ["O", 0.6302, 0.2218, 0.1378], ["O", 0.2455, 0.0214, 0.5992], ["O", 0.6776, 0.8595, 0.2022], ["Zr", 0.2038, 0.4639, 0.1147], ["Zr", 0.3543, 0.3566, 0.8606], ["Hf", 0.1436, 0.6507, 0.3547], ["Hf", 0.8866, 0.4125, 0.2953], ["O", 0.7982, 0.1635, 0.5488], ["O", 0.7131, 0.6912, 0.9976], ["O", 0.5787, 0.4211, 0.3291], ["Zr", 0.0697, 0.3885, 0.5877], ["O", 0.3549, 0.3793, 0.2342], ["Zr", 0.5781, 0.8876, 0.3768], ["Zr", 0.5982, 0.7949, 0.7033], ["O", 0.9571, 0.9192, 0.7237], ["O", 0.1505, 0.5461, 0.5142], ["O", 0.8791, 0.4093, 0.6673], ["O", 0.3951, 0.9584, 0.4142], ["O", 0.4615, 0.203, 0.4608], ["O", 0.1369, 0.1008, 0.3544], ["O", 0.5746, 0.1575, 0.6791], ["Zr", 0.3059, 0.6353, 0.6045], ["Hf", 0.591, 0.8314, 0.0438], ["O", 0.3484, 0.2159, 0.7031], ["O", 0.0541, 0.5136, 0.2598], ["O", 0.6768, 0.0024, 0.0016], ["Hf", 0.4742, 0.5532, 0.224], ["O", 0.4823, 0.6986, 0.5967], ["O", 0.2352, 0.761, 0.4836], ["O", 0.7923, 0.4885, 0.4343], ["O", 0.9404, 0.6462, 0.8812], ["Hf", 0.2026, 0.9394, 0.4309], ["Zr", 0.7263, 0.2756, 0.6683], ["O", 0.2311, 0.7517, 0.7469], ["O", 0.8059, 0.5879, 0.2188], ["O", 0.0078, 0.9549, 0.484], ["O", 0.2255, 0.2793, 0.9802], ["O", 0.3529, 0.1492, 0.2198], ["Zr", 0.6166, 0.5528, 0.4775], ["O", 0.9077, 0.9506, 0.2174], ["Zr", 0.8629, 0.0287, 0.8693], ["O", 0.768, 0.8559, 0.4196], ["Zr", 0.3259, 0.8615, 0.8729], ["O", 0.7479, 0.7038, 0.6018], ["O", 0.5486, 0.3889, 0.8675], ["O", 0.5918, 0.4666, 0.0882], ["O", 0.2416, 0.0326, 0.8625], ["O", 0.4192, 0.9466, 0.0224], ["Zr", 0.3081, 0.1105, 0.0435], ["Hf", 0.8462, 0.7662, 0.2654], ["Zr", 0.4124, 0.3541, 0.5761], ["Hf", 0.697, 0.3232, 0.0015], ["O", 0.9801, 0.6808, 0.6638], ["Hf", 0.7563, 0.0683, 0.1772], ["O", 0.7092, 0.9356, 0.7831], ["O", 0.3551, 0.4819, 0.7155], ["O", 0.6466, 0.6129, 0.7714], ["O", 0.8438, 0.2059, 0.2921], ["O", 0.281, 0.6052, 0.2263], ["Zr", 0.9491, 0.1356, 0.4376], ["O", 0.043, 0.1927, 0.5942], ["Zr", 0.8798, 0.5677, 0.0435], ["O", 0.7297, 0.1968, 0.8459]]}, "run_times": ["r²SCAN and HSE06 on the channel's crystal in our DFT code (8 atoms): 15 s on 16 vCPUs (AMD EPYC).", "melt, quench and vibrations of the glass with PET-MAD, 6 runs (99 atoms): 1,718 to 1,877 s each on 4 vCPUs (AMD EPYC).", "r²SCAN relaxation of the glass in our DFT code, 6 runs (99 atoms): 141 to 843 s each on 16 vCPUs (AMD EPYC, Intel Xeon).", "levels of the glass in our DFT code, once with HSE06 and twice with dielectric-dependent PBE0, 6 runs (99 atoms): 269 to 452 s each on 16 vCPUs (AMD EPYC).", "melt and quench of the insulator on the channel with PET-MAD, 10 runs (220 atoms): 642 to 1,605 s each on 16 vCPUs (AMD EPYC, Intel Xeon).", "r²SCAN relaxation of the stack in our DFT code, 10 runs (220 atoms): 181 to 743 s each on 16 vCPUs (AMD EPYC, Intel Xeon)."]}